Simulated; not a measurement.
{"formula": "NdTe2", "space_group": "P4/nmm", "property": "relaxed structure and ground state", "method": {"name": "r²SCAN0", "program": "our DFT code", "in_general": "The crystal is relaxed with density functional theory in our DFT code, a plane-wave PAW code, using r²SCAN0, a hybrid of r²SCAN with a quarter of exact exchange, with spin. DFT starts from a learned potential's guess (PET-MAD or PET-OMat) where that lies near the starting structure, and from the starting structure too where the guess goes far. A few collinear magnetic orders are tried wherever a moment survives, and the relaxation keeps the starting symmetry unless such an order lowers it. All this is at 0 K, for perfectly ordered crystals, without zero-point energy, spin–orbit coupling, a Hubbard U or long-range dispersion forces. Here r²SCAN relaxes each crystal first and searches its magnetic orders. r²SCAN0 then relaxes it again on a coarser k-mesh, and its energy is corrected to the usual mesh by the change that r²SCAN shows between the two. In HSE06, where we tested it, that leaves an error of about 2 meV per atom in an insulator, and up to 20 in a metal. Where both functionals give a crystal no moments and a gap of over 0.15 eV, and r²SCAN shows that the coarser mesh displaces its structure, that is corrected in the same way.", "caveats": ["Holding 4f in the core can leave false steps in formation energy against La and Lu, which keep it in the valence. We haven't measured them in r²SCAN0. A frozen 4f shell overstates the lanthanides' contraction. In our r²SCAN tests against measured cells, insulators' volumes were typically 2% too large with Pr or Nd and 1 to 2% too small with Dy to Tm, against 0.5% too large with Y, La or Lu.", "Our PAW files hold the 4f electrons of Nd in the core, as those of a trivalent ion, so its 4f moments and levels are left out unless a method treats that shell by name."]}, "notes": ["Nd is calculated as trivalent, with its 4f electrons held in the core, so their moment and levels are left out. Its PAW file is pslibrary's, regenerated by Quantum ESPRESSO 7.5's atomic code with an added f projector that was set by agreement with VASP.", "Holding 4f in the core can leave false steps in formation energy against La and Lu, which keep it in the valence. We haven't measured them in r²SCAN0. A frozen 4f shell overstates the lanthanides' contraction. In our r²SCAN tests against measured cells, insulators' volumes were typically 2% too large with Pr or Nd and 1 to 2% too small with Dy to Tm, against 0.5% too large with Y, La or Lu.", "r²SCAN0 began from r²SCAN's result, and ran on a coarser k-mesh. Its energy is corrected to the usual mesh by the change that r²SCAN shows between the two, which in a metal leaves it uncertain by 5 to 20 meV per atom."], "values": {"volume_Å3_per_atom": 30.73, "density_g_per_cm3": 7.2, "formation_energy_eV_per_atom": -1.603, "band_gap_eV": 0.0, "magnetic_order_without_4f_moments": "none"}, "structure": {"origin_choice": 2, "cell": {"a": 4.492, "c": 9.139}, "sites": [["Nd", "2c", 0.25, 0.25, 0.2713], ["Te", "2a", 0.75, 0.25, 0], ["Te", "2c", 0.25, 0.25, 0.6298]], "relaxed_in": "r²SCAN0", "starting_structure": "a calculated one from the Materials Project", "before_relaxation": {"space_group": "P4/nmm", "origin_choice": 2, "cell": {"a": 4.514, "c": 9.171}, "sites": [["Nd", "2c", 0.25, 0.25, 0.2721], ["Te", "2a", 0.75, 0.25, 0], ["Te", "2c", 0.25, 0.25, 0.6297]]}}, "notes_on_the_results": {"notes": ["Relaxed NdTe₂: space group P4/nmm, 6 atoms in the primitive cell, 30.73 Å³ per atom, 7.20 g/cm³", "Neighbours: Nd has 9 Te (1 at 3.28, 4 at 3.30 and 4 at 3.35 Å). Te1 has 4 Te at 3.18 Å and 4 Nd at 3.35 Å. Te2 has 5 Nd (1 at 3.28 and 4 at 3.30 Å).", "Formation energy: −1.603 eV per atom, from double hcp Nd (space group P6_3/mmc) and trigonal Te (space group P3_121).", "Magnetism: no moments. Nd's 4f moment is left out, since its 4f electrons are held in the core. No lower state with moments came from a search in r²SCAN.", "r²SCAN had relaxed the crystal to 31.13 Å³ per atom.", "Band gap (r²SCAN0): none, so it is a metal."]}, "run_times": {"this_calculation": ["The learned potential PET-OMat, first guess at the structure, which DFT may not use (6 atoms): 10 s on 4 vCPUs (AMD EPYC).", "Our DFT code, r²SCAN single point, 7 runs (6 atoms): from 5 s (192 k-points, light settings) to 9 s (486 k-points) on 4 vCPUs (AMD EPYC), summing to 49 s.", "Our DFT code, r²SCAN relaxation (6 atoms, 196 k-points, 6 steps): 12 s on 4 vCPUs (AMD EPYC).", "Our DFT code, r²SCAN relaxation (6 atoms, 486 k-points, 4 steps): 7 s on 16 vCPUs (Intel Xeon).", "Our DFT code, r²SCAN0 relaxation (6 atoms, 64 k-points, 4 steps): 2.0 min on 16 vCPUs (AMD EPYC).", "Together these used 38 vCPU-minutes."]}}